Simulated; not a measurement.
{"formula": "C10H10N4", "space_group": "P-1", "property": "spin–orbit splittings at the band edges", "method": {"name": "r²SCAN with spin–orbit coupling", "program": "dft", "known_error": "In our tests on 11 semiconductors with no atom heavier than tellurium, r²SCAN's split-off energies were typically 5% under the measured ones (in Carrier and Wei, arXiv:cond-mat/0403409), while its gaps are usually too narrow, and its spin splittings have had only one test against measurement (Sakano et al., arXiv:1205.3005)."}, "notes": ["The bands, and so the gap, were made self-consistent with spin–orbit coupling, with no atom moved.", "The crystal has an inversion, which with time reversal keeps every level twofold, so no band's spins are split.", "Coordinates of k are in the reciprocal axes of the conventional cell.", "The remaining notes are on the crystal's structure and ground state.", "In a crystal of molecules, the gap in r²SCAN+rVV10 was typically 35 to 45% narrower than by G₀W₀ in our tests."], "structure": {"cell": {"a": 3.783, "b": 5.845, "c": 9.887, "alpha": 102.71, "beta": 90.64, "gamma": 94.36}, "sites": [["C", "2i", -0.0094, 0.4216, 0.3035], ["C", "2i", 0.0574, 0.4563, 0.5603], ["C", "2i", 0.2507, 0.2906, 0.7816], ["C", "2i", 0.3035, 0.1714, 0.6452], ["C", "2i", 0.3586, 0.1965, 0.9028], ["H", "2i", 0.1116, 0.2552, 0.284], ["H", "2i", 0.1507, 0.2125, 0.9793], ["H", "2i", 0.4194, 0.0131, 0.871], ["H", "2i", 0.4286, 0.0061, 0.6241], ["H", "2i", 0.4065, 0.6999, 0.0444], ["N", "2i", 0.1056, 0.4976, 0.8057], ["N", "2i", 0.2112, 0.2533, 0.5361]], "relaxed_in": "r²SCAN+rVV10", "starting_structure": "a measured one from the Crystallography Open Database"}, "values": {"r²SCAN_gap_without_the_coupling_eV": 2.53, "r²SCAN_gap_with_the_coupling_eV": 2.53, "valence_top_at": "zone-boundary point k = (0, 0, 0.5)", "conduction_bottom_at": "zone-boundary point k = (0, 0.5, −0.5)", "valence_spin_splitting_meV": 0, "valence_spin_splitting_coefficient_α_eV_Å": 0, "conduction_spin_splitting_meV": 0, "conduction_spin_splitting_coefficient_α_eV_Å": 0}, "ground_state": {"method": "r²SCAN+rVV10", "program": "dft", "energy_above_hull_meV_per_atom": 209, "magnetic_order": "none"}, "notes_on_the_results": {"notes": ["Without the coupling, neither edge is a threefold level that lies clear of the other bands, so no split-off energy is given.", "The remaining notes are on the crystal's structure and ground state.", "Its volume ends 8% smaller than in the measured structure from which it began. The calculation leaves out thermal and zero-point expansion."]}, "run_times": {"this_property": ["r²SCAN single point (24 atoms, 48 k-points): 8 s on 4 vCPUs (AMD EPYC).", "r²SCAN single point (24 atoms, 210 k-points): 8 s on 16 vCPUs (AMD EPYC).", "r²SCAN single point with band energies, 3 runs (24 atoms, 48 k-points): from 4 s (bands at 15 k-points) to 7 s (bands at 180 k-points) on 16 vCPUs (AMD EPYC), summing to 16 s.", "r²SCAN+SOC single point with band energies (24 atoms, 48 k-points, with a search for the band edges over many further k-points): 12 s on 16 vCPUs (AMD EPYC).", "Together these used 10 vCPU-minutes."]}}